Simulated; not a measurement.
{"formula": "Ba4Ru3O10", "space_group": "Cmce", "property": "the elastic constants, and the bulk, shear and Young's moduli", "method": {"name": "small strains, starting from the crystal as relaxed in r²SCAN+D4", "program": "our DFT code", "run_in": "r²SCAN+D4", "as_run": ["Our DFT code strained the relaxed crystal, in r²SCAN+D4."], "in_general": "The cell is strained slightly along each independent direction, its atoms are relaxed, and the elastic constants are read from the stresses, in the ground state's own method and magnetic order. The moduli are Hill's means for a dense polycrystal at 0 K. They say how a perfect crystal gives at first, and nothing of when it yields or breaks. Our DFT code, VASP or ABINIT gives the forces and stresses, and our own scripts fit the constants to them. Outside our DFT code they also relax the atoms, and they correct VASP's stress for its cutoff."}, "notes": ["Our DFT code strained the relaxed crystal, in r²SCAN+D4."], "structure": {"cell": {"a": 5.764, "b": 13.239, "c": 13.066}, "sites": [["Ba", "8f", 0, 0.0353, 0.362], ["Ba", "8f", 0, 0.2382, 0.1115], ["Ru", "4a", 0, 0, 0], ["Ru", "8f", 0, 0.1242, 0.8509], ["O", "8e", 0.25, 0.3775, 0.25], ["O", "8f", 0, 0.0338, 0.1536], ["O", "8f", 0, 0.2315, 0.3534], ["O", "16g", 0.23, 0.1117, 0.9641]], "relaxed_in": "r²SCAN+D4", "starting_structure": "a calculated one from the Materials Project"}, "values": {"bulk_modulus_in_GPa": 111, "shear_modulus_in_GPa": 50, "Young's_modulus_in_GPa": 130}, "notes_on_the_results": {"notes": ["Elastic constants in GPa (atoms relaxed under strains of about 1%, x along a and y in the plane of a and b): C₁₁ = 188, C₁₂ = 78.0, C₁₃ = 70.0, C₂₂ = 193, C₂₃ = 80.0, C₃₃ = 166, C₄₄ = 52.2, C₅₅ = 47.1, C₆₆ = 45.2.", "A polycrystal, by Hill's mean: bulk modulus 111 GPa, shear modulus 49.9 GPa, Young's modulus 130 GPa, Poisson's ratio 0.30.", "A scan of these strained cells with the program dftd4 found no sharp step in D4."]}, "run_times": {"this_calculation": ["Our DFT code, r²SCAN+D4 relaxation in a fixed cell for the elastic constants, 7 runs (34 atoms, 500 k-points, spin-polarised): from 11 min (4 steps) to 66 min (9 steps) on 16 vCPUs, summing to 5.2 h.", "Our DFT code, r²SCAN+D4 single point for the elastic constants (34 atoms, 500 k-points, spin-polarised): 5.3 min on 16 vCPUs (AMD EPYC).", "dftd4, D4 dispersion coefficients under strain (34 atoms): 1 s on 4 vCPUs (AMD EPYC).", "Together these used 84 vCPU-hours."]}}